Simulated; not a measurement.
{"formula": "Pd2CuBi", "space_group": "Fm-3m", "property": "Bader charges", "method": {"name": "r²SCAN, with Bader's analysis of the density", "program": "our DFT code", "known_error": "In our tests on over 100 crystals, our DFT code's and VASP's mean charges of an element differed by 0.01 e in the median, and by about 0.3 e at most, in perchlorates, where our DFT code's match a calculation with all the electrons."}, "notes": ["A Bader charge is not an oxidation state: in a salt it's usually smaller, and in an alloy it also counts how the atoms share the space.", "Our own script averages the atoms' charges, and gives any maximum of the density on a bond between two like atoms of a non-metal or metalloid to those atoms.", "Electrons between the atoms, as in an electride, count as an atom's unless the density has a maximum there.", "The values leave out spin–orbit coupling."], "values": {"mean_charges_e": {"Pd": -0.36, "Cu": 0.2, "Bi": 0.52}, "mean_basin_volumes_Å3": {"Pd": 17.5, "Cu": 13.0, "Bi": 19.5}}, "structure": {"cell": {"a": 6.463}, "sites": [["Pd", "8c", 0.25, 0.25, 0.25], ["Cu", "4a", 0, 0, 0], ["Bi", "4b", 0.5, 0.5, 0.5]], "relaxed_in": "r²SCAN", "starting_structure": "a calculated one from the Alexandria database"}, "ground_state": {"method": "r²SCAN", "program": "our DFT code", "energy_above_hull_meV_per_atom": 97, "magnetic_order": "none"}, "run_times": {"this_property": ["Our DFT code, r²SCAN single point with Bader charges (4 atoms, 15×15×15 k-mesh): 11 s on 4 vCPUs (AMD EPYC)."]}}